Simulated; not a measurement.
{"molecule": "La(iPrCp)2", "what": "The cross section and rate for the ionisation of bis(isopropylcyclopentadienyl)lanthanum by electrons, with its polarisability, in the gas", "formula": "C16H22La", "ligands": {"iPrCp": "isopropylcyclopentadienyl"}, "about": "Each species is calculated as one molecule in vacuum, in its lowest form found. Molecules are chosen to fill series, and some have never been made.", "series": ["The ions of M(iPrCp)2, in the gas", "The ions of LaX2, in the gas", "The ions of La(iPrCp)ₙ, in the gas"], "method": {"structure": "The lowest form found of the neutral, a doublet, from starts that the learned potential OrbMol-v2 proposed. It was relaxed in ωB97X-D3(BJ), in PySCF.", "cross_section": "The binary-encounter-Bethe (BEB) model of Kim and Rudd (Phys. Rev. A 50, 3954), a formula with no fitted constant, on the binding and kinetic energies of Hartree–Fock orbitals from PySCF 2.15.1. Those are in def2-TZVP. The highest level is moved to ωB97M-V's vertical ionisation energy, as is any that lies above that, and the others keep Hartree–Fock's energies, which are often too deep. The rates depend strongly on those levels, so they're rougher than the peak. It's the total over all the ions that a collision gives, but leaves out excitation followed by autoionisation. Orbitals of like energies are listed together. Atoms beyond Ne have that basis uncontracted, and SBKJC core potentials, after Huo and Kim (Chem. Phys. Lett. 319, 576). Ionisation from those cores is left out.", "on_G₀W₀'s_levels": "The same sum, on ωB97X-D3(BJ)'s orbitals in that basis, with their binding energies from PySCF's G₀W₀ (density-fitted, by analytic continuation), and with no level moved. Each estimates a band of the photoelectron spectrum, without spin–orbit coupling, though beyond about 20 eV a real band often breaks up into satellites. Levels that DFT puts deeper than 40 eV only keep DFT's energies, and are marked so. A level's make-up is Löwdin's, in the free atoms' orbitals. Each spin has levels of its own, which only roughly stand for the ion's multiplets.", "dipole_and_polarisability": "ωB97M-V without its VV10 term, in PySCF, with all electrons in x2c-TZVPPall and diffuse functions. The polarisability is the electronic part alone, from the dipole in small static fields."}, "checks_against_measurements": ["On 1 measured peak cross section of a transition metal's compound, BEB on Hartree–Fock's levels is off by 0.30 Å² (2.0%), but that is too few to judge. BEB on G₀W₀'s levels is off by 9.7%.", "The rates, and the cross sections away from the peak, aren't checked.", "On 23 measured first photoelectron bands of transition metals' compounds (mostly closed shells), G₀W₀ is off by a mean of 0.25 eV (2.6%) and at most 0.7 eV, which passes the limit of 5% that was set beforehand. Their deeper levels aren't checked.", "On 16 measured polarisabilities (of hydrides, halides, three metallocenes and OsO4), ωB97M-V is off by a mean of 0.31 Å³ (3.6%), which passes the limit of 6% that was set beforehand, as do its trends. It had no case like this one, so this counts as unchecked."], "doubts": ["Some of these results are doubtful; see the notes after them."], "vertical_ionisation_energy_eV": {"ωB97M-V": 4.33, "PBE0-D3(BJ)": 4.42, "r²SCAN-D4": 4.51, "B2GP-PLYP-D3(BJ)": 4.38}, "Hartree–Fock_orbitals_[binding_eV,kinetic_eV,electrons]": [[4.3, 8.3, 1, "moved to the ionisation energy"], [8.4, 29.9, 2], [8.7, 29.1, 4], [9.3, 27.2, 2], [12.9, 32.7, 4], [13.1, 35.6, 4], [13.1, 37.6, 2], [13.3, 31.5, 2], [13.7, 29.4, 2], [14.1, 29.4, 2], [14.5, 33.3, 8], [14.8, 30.8, 5], [15.1, 31.4, 3], [15.7, 28.4, 4], [16.1, 29.2, 4], [17.0, 26.9, 4], [18.6, 29.5, 4], [19.7, 31.5, 4], [20.3, 34.7, 4], [22.3, 35.9, 4], [25.5, 37.0, 6], [26.0, 39.7, 6], [27.1, 28.7, 2], [27.8, 25.8, 4], [29.5, 35.2, 4], [32.3, 35.6, 4], [48.4, 17.0, 2], [305.6, 435.9, 32]], "BEB_cross_section_Å²": {"8 eV": 3.36, "10 eV": 5.34, "12 eV": 7.51, "15 eV": 11.0, "20 eV": 19.1, "30 eV": 31.0, "50 eV": 40.9, "70 eV": 42.7, "100 eV": 41.1, "200 eV": 32.1, "500 eV": 18.6, "1000 eV": 11.3}, "its_peak": {"eV": 70, "Å²": 42.7}, "BEB_rate_coefficient_for_Maxwellian_electrons_m³_per_s": {"kT = 2 eV": {"value": 8.9e-15, "with_the_methods'_highest_and_lowest_ionisation_energies": [7.8e-15, 8.9e-15]}, "kT = 3 eV": {"value": 2.9e-14, "with_the_methods'_highest_and_lowest_ionisation_energies": [2.6e-14, 2.9e-14]}, "kT = 5 eV": {"value": 9.8e-14, "with_the_methods'_highest_and_lowest_ionisation_energies": [9.3e-14, 9.8e-14]}, "kT = 10 eV": {"value": 3.6e-13, "with_the_methods'_highest_and_lowest_ionisation_energies": [3.5e-13, 3.6e-13]}}, "on_G₀W₀'s_levels": {"G₀W₀_levels_[binding_eV,kinetic_eV,electrons,make-up]": [[4.4, 17.2, 1, "69% La 5d, 21% La 6s"], [7.7, 31.6, 2, "92% C 2p"], [8.0, 30.9, 4, "88% C 2p"], [8.4, 28.8, 2, "85% C 2p"], [11.5, 35.2, 7, "73% C 2p, 24% H 1s"], [11.5, 37.4, 3, "77% C 2p, 21% H 1s"], [12.0, 31.0, 4, "72% C 2p, 22% H 1s"], [12.6, 34.4, 8, "74% C 2p, 22% H 1s"], [12.9, 31.2, 4, "70% C 2p, 26% H 1s"], [13.1, 34.0, 2, "68% C 2p, 29% H 1s"], [13.4, 29.0, 4, "66% C 2p, 31% H 1s"], [14.0, 28.7, 4, "72% C 2p, 22% H 1s"], [14.3, 30.3, 4, "67% C 2p, 26% H 1s"], [15.1, 27.7, 4, "68% C 2p, 24% H 1s"], [16.3, 30.8, 4, "64% C 2p, 21% H 1s"], [17.0, 30.8, 4, "54% C 2p, 26% H 1s"], [17.5, 35.2, 4, "52% C 2p, 22% C 2s"], [19.2, 36.4, 4, "38% C 2p, 33% C 2s"], [21.8, 39.5, 12, "50% C 2s, 25% C 2p"], [23.3, 31.7, 2, "64% La 5p"], [24.0, 25.5, 2, "86% La 5p"], [24.3, 26.5, 2, "78% La 5p"], [24.8, 35.6, 3, "58% C 2s"], [24.9, 31.7, 1, "43% C 2s, 29% La 5p"], [26.5, 35.1, 3, "58% C 2s, 22% C 2p"], [26.8, 32.4, 1, "52% C 2s, 23% C 2p"], [42.8, 17.1, 2, "95% La 5s", "DFT's"], [279.2, 435.5, 32, "99% C 1s", "DFT's"]], "BEB_cross_section_Å²": {"8 eV": 2.29, "10 eV": 4.85, "12 eV": 7.34, "15 eV": 13.3, "20 eV": 24.0, "30 eV": 38.7, "50 eV": 49.6, "70 eV": 51.1, "100 eV": 48.7, "200 eV": 37.6, "500 eV": 21.6, "1000 eV": 13.0}, "its_peak": {"eV": 66, "Å²": 51.2}, "BEB_rate_coefficient_for_Maxwellian_electrons_m³_per_s": {"kT = 2 eV": 7.3e-15, "kT = 3 eV": 2.8e-14, "kT = 5 eV": 1.1e-13, "kT = 10 eV": 4.3e-13}, "agreement": "Its first level, at 4.41 eV, is 2% above ωB97M-V's vertical ionisation energy. Its peak is 20% above that on Hartree–Fock's levels, and its rate at kT = 3 eV is 4% below theirs."}, "in_ωB97M-V": {"dipole_moment_D": 2.09, "mean_polarisability_Å³": "It has no value, since the dipole didn't change linearly with the field."}, "atoms_in_ωB97X-D3(BJ)_Å": "La 0.000 0.000 0.000; C -1.792 0.039 2.110; C -1.946 1.302 1.482; C -1.673 2.665 2.083; C -2.972 3.266 2.643; C -0.583 2.631 3.158; C -2.533 1.072 0.207; C -2.751 -0.318 0.047; C -2.278 -0.961 1.221; H -1.406 -0.131 3.115; H -1.329 3.325 1.266; H -3.365 2.635 3.456; H -3.747 3.329 1.863; H -2.800 4.279 3.043; H 0.347 2.179 2.777; H -0.354 3.648 3.514; H -0.910 2.041 4.029; H -2.803 1.849 -0.511; H -3.219 -0.799 -0.813; H -2.332 -2.032 1.432; C 1.287 2.435 -0.161; C 0.675 2.272 -1.434; C -0.404 3.171 -2.004; C 0.217 4.471 -2.537; C -1.236 2.482 -3.089; C 1.346 1.211 -2.094; C 2.362 0.721 -1.225; C 2.335 1.490 -0.033; H 1.013 3.190 0.578; H -1.080 3.443 -1.174; H -0.560 5.157 -2.914; H 0.785 4.991 -1.749; H 0.914 4.252 -3.362; H -0.617 2.255 -3.972; H -1.665 1.534 -2.728; H -2.060 3.133 -3.421; H 1.145 0.859 -3.106; H 3.078 -0.071 -1.462; H 3.009 1.392 0.819", "notes_on_the_results": {"doubts": ["Hartree–Fock settled in another electronic state than DFT's, so the sum on its levels is rougher than usual."]}, "run_times": ["ωB97X-D3(BJ) relaxations of a neutral species, with its vibrations, and its single points in four functionals and with spin–orbit coupling, and its ions at that structure, its Hartree–Fock orbitals and its dipole in small fields, in PySCF (39 atoms): 10,507 s on 32 vCPUs (AMD EPYC).", "ωB97X-D3(BJ) single points of a neutral and its cation, with the neutral's Hartree–Fock orbitals and G0W0 levels, in PySCF (39 atoms): 2,975 s on 32 vCPUs (AMD EPYC)."]}